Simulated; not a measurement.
{"formula": "Hf2NbAg", "space_group": "P4/mmm", "property": "optical response and colour of a metal", "method": {"name": "r²SCAN", "program": "dft", "known_error": "In our tests on 21 metals, its reflectance near 633 nm missed the measured one by 4 percentage points in the median, but by 19 to 28 in copper, TiN and AuAl₂, and in an earlier test by 38 in VN."}, "notes": ["The spectrum is that of independent particles, without local fields or spin–orbit coupling. The free electrons' damping isn't calculated, but taken as 0.1 eV. The transitions between bands are smeared by 0.1 eV, and their lifetimes, which would smooth peaks and dips, are left out.", "A reflectance is a flat surface's at normal incidence, and the colour is that of its mirror reflection in daylight. They and ε are means over polarisations. The film is free-standing and has that mean ε, and the sunlight is AM1.5G. The sphere is far smaller than the wavelength, and a value for a range is a mean over photon energy.", "r²SCAN puts the filled d bands of Ag too high, so any transitions from them begin too low, in a true metal by some tenths of an eV.", "The lowest plasmon is taken as the first energy at which ε₁ rises through zero with an ε₂ under 2, or under 5 if that zero is sharp. The strongest peak of energy loss can lie far higher. Over 8 eV ε₁ often grazes zero, so the plasmon can be many eV wide, and another zero could have counted. Its energy hasn't been tested against measurement."], "values": {"unscreened_plasma_energy_of_free_electrons_eV": 4.99, "least_unscreened_plasma_energy_over_polarisations_eV": 4.23, "polarisation_of_plasmon_and_onset": "across c", "lowest_plasmon_eV": 13.37, "interband_onset_eV": null, "reflectance_percent": {"450 nm": 48, "550 nm": 50, "633 nm": 54, "650 nm": 55}, "permittivity_at_633_nm": {"ε1": -3.5, "ε2": 16}, "interband_ε2": {"0.5 eV": 55, "0.75 eV": 49, "1 eV": 46, "1.25 eV": 30, "1.5 eV": 21, "2 eV": 15, "3 eV": 14, "5 eV": 11}, "plasmonic_quality_−ε1/ε2_at_633_nm": 0.23, "colour_CIELAB": {"L*": 76, "a*": 2, "b*": 3, "C*": 4}, "sunlight_absorbed_by_an_opaque_piece_percent": 39, "daylight_through_a_10_nm_film_percent": 29, "width_of_hyperbolic_range_eV": 0.0, "absorption_of_a_small_sphere_in_water_um2_per_um3": {"400 to 700 nm": 17, "700 to 1350 nm": 5.2}, "mean_interband_ε2_from_800_to_2500_nm": 40}, "structure": {"cell": {"a": 3.383, "c": 6.906}, "sites": [["Hf", "2g", 0, 0, 0.2392], ["Nb", "1c", 0.5, 0.5, 0], ["Ag", "1d", 0.5, 0.5, 0.5]], "relaxed_in": "r²SCAN", "starting_structure": "a calculated one from the Alexandria database"}, "ground_state": {"method": "r²SCAN", "program": "dft", "energy_above_hull_meV_per_atom": 89, "magnetic_order": "none"}, "notes_on_the_results": {"notes": ["The free electrons' plasma energy is 4.99 eV (5.3 across c and 4.2 along c). The plasmon is given for light polarised across c, where the crystal conducts best. That polarisation's ε₁ first rises through zero at 2.65 eV, but with an ε₂ of 14 that is too damped to count as a plasmon. The lowest zero that is sharp, or has little loss, is the plasmon at 13.37 eV.", "Up to 8 eV, the mean ε₂ of the transitions between bands has a local peak of 5.6 at 7.2 eV. For light polarised across c, the ε₂ of the transitions between bands is already over 1 at 0.3 eV, the lowest energy that is looked at, so no onset is given. A clear window, in which it stays under 1 just above the plasmon, is looked for only where the plasmon lies under 5 eV.", "At 633 nm, by axis, ε is −6.0 + 17i across c and 1.4 + 13i along c. Depending on the polarisation, it reflects 59% across c and 44% along c, a contrast of 15 points.", "Between 0.5 and 5 eV, a small sphere of it in water absorbs with its most prominent peak at 4.20 eV, where its cross-section for each volume is 50 μm² per μm³ and ε is −2.2 + 7.7i for the polarisation that absorbs most. The sphere's plasmon needs ε₁ near −3.5 and a small ε₂.", "From 2.73 eV to 3.92 eV, ε₁ is negative for one polarisation and positive for another, and that is the widest of several such stretches. But to count as hyperbolic it has to be larger in size than ε₂ in both, and no such range is 0.05 eV wide. Within that stretch it comes nearest at 3.44 eV, where ε is −1.1 + 13i across c and 1.6 + 15i along c."]}, "run_times": {"this_property": ["r²SCAN single point with independent-particle optics (4 atoms, 810 k-points, 405-point k-mesh for the optics, 83 bands, k·p interpolation between the k-points): 30 s on 4 vCPUs (AMD EPYC)."]}}